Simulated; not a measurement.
{"formula": "CrAl", "space_group": "Fd-3m", "property": "band gap", "method": {"name": "HSE06, without phonons or spin–orbit coupling", "program": "dft", "known_error": "In our tests on 44 magnetic insulators of 3d metals, HSE06 missed the measured gap, mostly an edge of absorption, by 0.7 eV on average, and was usually too wide."}, "notes": ["HSE06's band edges were sought on its k-mesh, at points where the ground state's bands lie at or near their edges, and where its own levels pointed to a narrower gap. So a place that symmetry doesn't fix is usually taken from those bands, and is only rough.", "HSE06 can open a false gap in a magnetic chalcogenide, pnictide or intermetallic compound of V, Cr, Fe, Co or Ni that is really a metal, or make a real gap far too wide: in one of our tests three times the measured one.", "Coordinates of k are in the reciprocal axes of the conventional cell.", "The remaining notes are on the crystal's structure and ground state.", "r²SCAN puts the magnetic metals Cr, Fe and Co too low in energy beside many of their compounds, so one that has been made can seem unstable, most of all where that element is among its competing phases.", "r²SCAN can choose the wrong magnetic order, or give one to a crystal that really has none."], "caution": "Some of these results are doubtful; see the notes after them.", "structure": {"origin_choice": 2, "cell": {"a": 6.039}, "sites": [["Cr", "8a", 0.125, 0.125, 0.125], ["Al", "8b", 0.375, 0.375, 0.375]], "relaxed_in": "r²SCAN", "starting_structure": "a calculated one from the Alexandria database"}, "values": {"band_gap_eV": 0.18, "gap_type": "indirect", "valence_top_at": "near k = (0.4, 0.4, 0)", "conduction_bottom_at": "near k = (0.8, 0, 0)", "least_direct_gap_eV": 1.6, "least_direct_gap_at": "near k = (0.4, 0.4, 0)"}, "ground_state": {"method": "r²SCAN", "program": "dft", "energy_above_hull_meV_per_atom": 65, "band_gap_eV": 0.57, "magnetic_order": "antiferromagnetic"}, "notes_on_the_results": {"notes": ["HSE06's gap comes out well under the semilocal one, so its electrons may have settled in another state.", "The remaining notes are on the crystal's structure and ground state.", "The crystal lies 65 meV per atom above another structure of this formula, one built by analogy with a form of MnAl, in space group Pm-3m."]}, "run_times": {"this_property": ["HSE06 single point with band energies (4 atoms, 5×5×5 k-mesh, bands at 3 k-points, spin-polarised): 13 s on 16 vCPUs (Intel Xeon).", "HSE06 single point (4 atoms, 5×5×5 k-mesh, spin-polarised): 13 s on 16 vCPUs (Intel Xeon).", "Together these used 6.9 vCPU-minutes."]}}